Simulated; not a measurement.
{"formula": "Sn6SbSe3S2", "space_group": "C2/m", "property": "plasma frequency and Fermi velocity", "method": {"name": "r²SCAN+rVV10", "program": "The DFT code and BoltzTraP2 26.3.1", "known_error": "In our tests on 28 metals, its plasma frequencies missed the measured ones by 13% in the median and were mostly too high, most of all in the magnets Fe and FeSn, at 1.7 and 2.6 times the measured."}, "notes": ["BoltzTraP2 interpolated the bands from 595 irreducible k-points. The sums over the Fermi surface are at 300 K, without spin–orbit coupling. The plasma frequency is Drude's, unscreened. All electrons are taken to have one mean free path λ, which isn't calculated. Correlations that make electrons heavier are left out."], "structure": {"cell": {"a": 7.194, "b": 12.756, "c": 7.268, "beta": 109.3}, "sites": [["Sn", "4i", 0.2516, 0, 0.7417], ["Sn", "8j", 0.2476, 0.3289, 0.7603], ["Sb", "2a", 0, 0, 0], ["Se", "2d", 0, 0.5, 0.5], ["Se", "4h", 0, 0.1554, 0.5], ["S", "4g", 0, 0.3249, 0]], "relaxed_in": "r²SCAN+rVV10", "starting_structure": "a calculated one from the Alexandria database"}, "values": {"plasma_frequency_eV": 3.14, "rms_fermi_velocity_1e5_m_per_s": 6.03, "resistivity_times_mean_free_path_1e-16_ohm_m2": 32.6, "lowest_plasma_frequency_eV": 2.62, "highest_plasma_frequency_eV": 3.98, "resistivity_times_mean_free_path_along_best_axis_1e-16_ohm_m2": 22.1, "resistivity_times_mean_free_path_along_worst_axis_1e-16_ohm_m2": 44.5}, "ground_state": {"method": "r²SCAN+rVV10", "program": "dft", "energy_above_hull_meV_per_atom": 87, "magnetic_order": "none"}, "notes_on_the_results": {"notes": ["The plasma frequency is 3.98 eV at 3° from [10−1] and 2.62 across that direction, with a root mean square of 3.14. On their own k-mesh, these sums have 0.27 states per eV and atom at the Fermi level.", "The resistivity times λ is 22.1 × 10⁻¹⁶ Ω m² at 6° from [10−1], 40.9 at 7° from [101] and 44.5 along b, with a harmonic mean of 32.6."]}, "run_times": {"this_property": ["r²SCAN+rVV10 single point with band energies, 5 runs (12 atoms, 160 k-points): from 15 s (bands at 88 k-points) to 37 s (bands at 595 k-points) on 16 vCPUs (AMD EPYC), summing to 2.4 min.", "BoltzTraP2, band interpolation and Boltzmann transport, 3 runs (12 atoms, 3 bands): from 4 s (88 irreducible k-points) to 5 s (595 irreducible k-points) on 4 vCPUs (AMD EPYC), summing to 14 s.", "Together these used 39 vCPU-minutes."]}}